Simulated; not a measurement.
{"formula": "NiCO3", "space_group": "R-3c", "property": "Bader charges", "method": {"name": "r²SCAN+U (U = 2.4 eV on Ni), with Bader's analysis of the density", "program": "our DFT code", "known_error": "In our tests on over 100 crystals, our DFT code's and VASP's mean charges of an element differed by 0.01 e in the median, and by about 0.3 e at most, in perchlorates, where our DFT code's match a calculation with all the electrons."}, "notes": ["A Bader charge is not an oxidation state: in a salt it's usually smaller, and in an alloy it also counts how the atoms share the space.", "Our own script averages the atoms' charges, and gives any maximum of the density on a bond between two like atoms of a non-metal or metalloid to those atoms.", "The remaining notes are on the crystal's structure and ground state.", "In our tests on oxides of divalent Mn or Ni, the gap in r²SCAN with a U was mostly too narrow, by up to 1.8 eV.", "r²SCAN+U can choose the wrong magnetic order, or give one to a crystal that really has none."], "caution": "The crystal's structure or ground state is in some doubt; see the notes after the results.", "values": {"mean_charges_e": {"Ni": 1.42, "C": 2.39, "O": -1.27}, "mean_basin_volumes_Å3": {"Ni": 8.8, "C": 2.8, "O": 11.2}}, "structure": {"cell": {"a": 4.608, "c": 14.694}, "sites": [["Ni", "6b", 0, 0, 0], ["C", "6a", 0, 0, 0.25], ["O", "18e", 0.2787, 0, 0.25]], "relaxed_in": "r²SCAN+U (U = 2.4 eV on Ni)", "starting_structure": "a measured one from the Crystallography Open Database"}, "ground_state": {"method": "r²SCAN+U", "program": "our DFT code", "energy_above_hull_meV_per_atom": 0, "magnetic_order": "antiferromagnetic"}, "notes_on_the_results": {"notes": ["The remaining notes are on the crystal's structure and ground state.", "In rougher runs, whose k-points may differ, another magnetic order has nearly the lowest one's energy, and a gap in r²SCAN+U that is about 0.4 eV narrower."]}, "run_times": {"this_property": ["Our DFT code, r²SCAN+U single point with Bader charges (10 atoms, 448 k-points, spin-polarised): 26 s on 4 vCPUs (AMD EPYC)."]}}